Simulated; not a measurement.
{"step": "acac* → CH3CCHC(CH3)O* + O*", "abbreviations": {"acac": "acetylacetonate, C5H7O2"}, "face": "Mo(110)", "about": "Part of a network of reactions for the thermal atomic layer deposition of Mo on itself. The slab was cut from the crystal at rev-vdW-DF2's lattice (a = 3.149 Å), and is 6.7 Å thick, with its lowest 50% of atoms held. In rev-vdW-DF2's tests of this slab with Cl, CO and an adatom, a finer k-mesh than the energies' moved an energy of adsorption by up to 0.03 eV (1.5%), a wider cell (where the site was the same) by 0.02 eV (0.8%), and more held layers by 0.02 eV (0.9%), where the percentages are of those energies' mean size. ", "method": "Plane-wave PAW DFT in our DFT code. rev-vdW-DF2 made the structures and vibrations, from starts that learned potentials proposed, and r²SCAN+rVV10, optB88-vdW and RPBE are single points on those structures. optB88-vdW is close kin to rev-vdW-DF2, so their agreement shows little, and RPBE has no dispersion, so it binds large fragments too weakly. A star marks what is adsorbed. Each fragment is alone in its cell on a clean face, where a film that grows is crowded and rough. Energies are electronic, with no zero-point energy unless they say so. The slab is Mo64, with its lowest 32 atoms held, in a cell of 1.12 nm² by 25 Å, with a dipole correction. Its k-mesh is 2×2 shifted for structures and 3×3 for energies, which are extrapolated from a Gaussian smearing of 0.2 eV. Each energy had a search for lower electronic states. rev-vdW-DF2's also tested for a magnet, and the other methods have spin only where it found one. Wavenumbers are with the slab held still, so by the reduced mass the stretch of a bond to one of its atoms is too low, by up to about half where that atom is much the lighter. Reactants and products are each at their lowest found, and apart, from runs that aren't among those timed here. Atoms count as bonded within 1.22 times the sum of their covalent radii plus 0.1 Å, and hollows of different stacking aren't told apart.", "search": "The learned potential PET-MAD began 18 scans and 40 guesses with the bonds half made, and refined the lowest, which it also tried at 24 other places. Another learned potential climbed from 32 copies of the lowest tops. DFT tried 3 of the lowest paths, and a lower one may exist. Moves between sites and conformers are taken to be faster than the step. One calculator jumped between all these structures, which is the likely cause of any warning on its trajectory's energy.", "known_errors": ["Against 15 barriers of small molecules on Ru, Rh, Ir and NiAl, derived from measurements (three are those of functionals that match molecular beams, one of them RPBE), the mean absolute error was 0.41 eV (46% of the mean size) in rev-vdW-DF2, 0.50 (55%) in r²SCAN+rVV10, 0.35 (39%) in optB88-vdW and 0.16 (18%) in RPBE. On average rev-vdW-DF2 put the 7 from the gas 0.56 eV (77%) too low, the 5 splittings on the surface 0.29 eV (31%) too low and the 3 recombinations 0.28 eV (22%) too high. In rev-vdW-DF2, 29 differences between them of over 0.2 eV (0.87 on average) were 58% off, and 86% had the right sign. So rev-vdW-DF2 missed our pass mark (0.2 eV and 25%, with differences under 50% off and 85% right in sign). RPBE met it. Trends between faces are barely tested. No measured case had a halogen, a precursor or a large ligand, or was on Mo or a silicide.", "A random 162 steps were searched again on PET-MAD alone, about three times as hard and from another seed. In rev-vdW-DF2 its top was over 0.1 eV lower (about 14% of a typical barrier) in 24, and that much higher in 11. Only 10 of the lower ones were converged saddles that lead to the products, and those were at most 0.5 eV lower.", "As a test of the program alone, VASP made r²SCAN+rVV10 single points on the same structures for 1099 steps of smaller fragments without spin. Its barriers differed from our DFT code's by a mean 0.004 eV (0.6% of their mean size), and by at most 0.03."], "outcome": "The top is a saddle that was converged on DFT's forces, with a negative curvature along its mode. DFT relaxations from its two sides gave the structures before and after it. Those could stop at 0.05 eV/Å, so either may be a shelf and no true minimum.", "top_above_the_reactants_eV": {"rev-vdW-DF2": 0.35, "r²SCAN+rVV10": 0.32, "optB88-vdW": 0.42, "RPBE": 0.46, "range": "0.14 eV, 36% of their mean size (0.10 eV without RPBE)"}, "reaction_energy_eV": {"rev-vdW-DF2": -1.75, "r²SCAN+rVV10": -1.87, "optB88-vdW": -1.69, "RPBE": -1.67, "range": "0.20 eV, 11% of their mean size (0.18 eV without RPBE)", "signs": "agree"}, "rates": {"about": "By transition-state theory, at kT/h over the highest in free energy of the top and the two sides, with no tunnelling, diffusion or count of equivalent paths. Where two fragments meet, a constant is per site, and is to be multiplied by both coverages. The adsorbate's atoms vibrate harmonically on a rigid slab, with imaginary modes and those under 50 cm⁻¹ raised to that, which understates the entropy of what is loosely bound.", "°C": [200, 300, 400], "forward": {"rev-vdW-DF2_zero_point_change_to_the_top_eV": -0.11, "rev-vdW-DF2_prefactor_over_the_top_at_300_°C_per_s": "6.4e+12", "log10_rate_constant_per_s": {"rev-vdW-DF2": [10.2, 10.7, 11.1], "r²SCAN+rVV10": [10.5, 11.0, 11.3], "optB88-vdW": [9.4, 10.1, 10.6], "RPBE": [9.0, 9.7, 10.2], "range": [1.5, 1.3, 1.1], "range_without_RPBE": [1.1, 0.9, 0.7]}}, "backward": {"rev-vdW-DF2_zero_point_change_to_the_top_eV": -0.03, "rev-vdW-DF2_prefactor_over_the_top_at_300_°C_per_s": "1.2e+13", "log10_rate_constant_per_s": {"rev-vdW-DF2": [-9.0, -5.1, -2.4], "r²SCAN+rVV10": [-10.0, -5.9, -3.0], "optB88-vdW": [-9.1, -5.2, -2.5], "RPBE": [-9.4, -5.4, -2.6], "range": [1.0, 0.8, 0.6], "range_without_RPBE": [1.0, 0.8, 0.6]}}}, "in_rev-vdW-DF2": {"apart": {"acac*": "C to 1 Mo (×2); O to 2 Mo (×2); C to 2 Mo", "CH3CCHC(CH3)O*": "C to 1 Mo (×2); C to 3 Mo; C to 2 Mo; O to 2 Mo", "O*": "O to 3 Mo"}, "along_the_path": {"before": {"eV_against_the_top_on_the_structures_mesh": -0.3, "parting_C9–O14_Å": 1.45, "bonded": "C to 2 Mo (×3); O to 2 Mo; O to 3 Mo"}, "top": {"eV_against_the_top_on_the_structures_mesh": 0.0, "parting_C9–O14_Å": 1.85, "bonded": "C to 2 Mo (×3); O to 2 Mo; O to 3 Mo"}, "after": {"eV_against_the_top_on_the_structures_mesh": -1.02, "parting_C9–O14_Å": 2.77, "bonded": "C to 2 Mo; O to 2 Mo; C to 1 Mo (×2); C to 3 Mo; H to 1 Mo; O to 3 Mo"}}, "at_the_top": {"bonds_to_the_slab_Å": {"C5–Mo(s)": [2.35, 2.46], "O6–Mo(s)": [2.11, 2.18], "C7–Mo(s)": [2.2, 2.44], "C9–Mo(s)": [2.24, 2.33], "O14–Mo(s)": [2.06, 2.14, 2.17]}, "own_bonds_Å": {"C1–C5": 1.51, "C5–O6": 1.41, "C5–C7": 1.49, "C7–C9": 1.47, "C9–C10": 1.5}, "bader_charge_e": -2.16, "bader_charges_e": {"C1": 0.04, "C5": 0.24, "O6": -1.08, "C7": -0.33, "C9": -0.21, "C10": 0.04, "O14": -1.01}, "work_function_eV": {"clean": 4.84, "with_it": 4.14}, "d_band_centre_of_the_bonded_atoms_when_clean_eV": -0.21, "largest_move_of_a_slab_atom_Å": 0.16, "wavenumbers_cm-1": "469i 115 136 141 179 184 217 228 240 268 327 364 375 383 426 475 498 541 668 807 888 944 948 1004 1053 1087 1101 1174 1222 1333 1351 1393 1415 1417 1423 2729 2907 2909 2980 2983 2989 3028", "structure_Å": "C1 0.00 0.00 3.21; H2 0.50 0.97 3.34; H3 -0.58 -0.23 4.12; H4 0.78 -0.77 3.09; C5 -0.92 0.01 2.01; O6 -1.39 -1.28 1.69; C7 -1.99 1.03 1.89; H8 -2.98 0.74 2.34; C9 -1.62 2.46 1.88; C10 -1.39 3.27 3.11; H11 -0.38 3.04 3.49; H12 -1.40 4.36 2.90; H13 -2.13 3.04 3.89; O14 -3.30 3.02 1.32; Mo(s) -0.76 1.39 0.11; Mo(s) 0.03 -1.25 0.13; Mo(s) -2.79 -1.21 0.02; Mo(s) -3.62 1.30 0.10; Mo(s) -1.78 3.91 0.07; Mo(s) -4.58 4.00 0.04"}}, "run_times": ["a search for a fragment's poses with the learned potential PET-MAD (78 atoms): 372 s on 16 vCPUs (AMD EPYC).", "a search for a step's saddles with the learned potential PET-MAD (78 atoms): 364 s on 16 vCPUs (Intel Xeon).", "rev-vdW-DF2 search for a saddle and its ends in our DFT code, with the learned potential PET-MAD choosing the steps (78 atoms): 1,681 s on 16 vCPUs (Intel Xeon).", "rev-vdW-DF2 relaxation of a slab in our DFT code (64 atoms): 29 s on 16 vCPUs (AMD EPYC).", "rev-vdW-DF2 single point on a slab in our DFT code, with a search for lower electronic states, 3 runs (64 to 78 atoms): 20 to 281 s each on 16 vCPUs (AMD EPYC).", "r²SCAN+rVV10 single point on a slab in our DFT code, with a search for lower electronic states, 2 runs (64 to 78 atoms): 166 to 260 s each on 16 vCPUs (AMD EPYC, Intel Xeon).", "optB88-vdW single point on a slab in our DFT code, with a search for lower electronic states, 2 runs (64 to 78 atoms): 41 to 81 s each on 16 vCPUs (AMD EPYC).", "RPBE single point on a slab in our DFT code, with a search for lower electronic states, 2 runs (64 to 78 atoms): 45 to 129 s each on 16 vCPUs (AMD EPYC, Intel Xeon).", "searches for saddles and their ends with a learned potential, and not DFT (78 atoms): 20 s on one shared H100.", "rev-vdW-DF2 force constants of an adsorbate by finite differences in our DFT code, 3 runs (78 atoms): 489 to 1,006 s each on 16 vCPUs (AMD EPYC, Intel Xeon)."]}